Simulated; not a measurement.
{"formula": "BaUNpS6", "space_group": "P-31c", "property": "relaxed structure and formation energy", "method": {"name": "r²SCAN+rVV10", "program": "dft", "known_error": "On compounds of Pa to Cm in our tests, with or without rVV10, it missed over 50 measured formation enthalpies by 0.07 to 0.08 eV per atom and 147 volumes by 2.2% on average."}, "notes": ["A learned potential took the relaxation's first steps, and DFT finished it. No distortion of lower symmetry was looked for, except any that an order of spins or orbitals brings, so the crystal may be unstable against one.", "The values with spin–orbit coupling rest on a further run, with no atom moved and the spins started along c. All the others leave it out. With Pa to Cm we haven't tested the coupling's effect on the formation energy against measurement, and it can differ much between functionals and between programs.", "The hull is built from a list of measured and predicted phases of these elements, in the same method. Most of those were relaxed by a learned potential and then loosely by DFT, which in a few left the potential's cell as it was.", "In our tests the cohesive energies of Th to Cm missed by up to 1 eV per atom.", "The formation energy is relative to bcc Ba, α-U, α-Np and orthorhombic S₈.", "Our list of phases has no other structure of this formula, so none was compared.", "A partly filled 5f shell has several states in r²SCAN, and a calculation can end in one that is up to 0.1 eV per atom above the lowest, with another gap and another ranking of the magnetic orders.", "The moments on neptunium are the spins alone, without the orbital moment, which opposes the spin and is usually as large or larger. The real moments on neptunium, and their order, may be quite different, or they may vanish.", "Uranium and neptunium have no stable isotopes, so this crystal is radioactive.", "Its two gaps alone don't show whether spin–orbit coupling has inverted the bands.", "With spin–orbit coupling a gap in r²SCAN+rVV10 is usually too narrow, unless the bands are inverted, so it needn't be nearer the real one than the gap without.", "r²SCAN+rVV10 can choose the wrong magnetic order, or give one to a crystal that really has none."], "caution": "Some of these results are doubtful; see the notes after them.", "structure": {"cell": {"a": 6.942, "c": 12.665}, "sites": [["Ba", "2b", 0, 0, 0], ["U", "2c", "1/3", "2/3", 0.25], ["Np", "2d", "2/3", "1/3", 0.25], ["S", "12i", 0.013, 0.3891, 0.1346]], "relaxed_in": "r²SCAN+rVV10", "before_relaxation": {"source": "a calculated one from the Alexandria database", "space_group": "P-31c", "cell": {"a": 6.933, "c": 13.201}, "sites": [["Ba", "2b", 0, 0, 0], ["U", "2c", "1/3", "2/3", 0.25], ["Np", "2d", "2/3", "1/3", 0.25], ["S", "12i", 0.0067, 0.3825, 0.14]]}}, "values": {"formation_energy_eV_per_atom": -1.705, "energy_above_hull_meV_per_atom": 120, "cohesive_energy_eV_per_atom": 5.22, "band_gap_eV": 0.98, "gap_is_direct": true, "least_direct_gap_eV": 0.98, "density_g_per_cm3": 5.06, "volume_Å3_per_atom": 29.37, "magnetic_order": "antiferromagnetic", "kind_of_order_is_decided_in_this_method": true, "net_moment_μB_per_formula_unit": 0.0, "formation_energy_with_spin_orbit_eV_per_atom": -1.724, "band_gap_with_spin_orbit_eV": 0.64, "dimensions_of_bonding": 3, "is_polar": false, "nearest_neighbours_Å": {"U–S": 2.55, "Np–S": 2.67, "Ba–S": 3.16}, "neighbours": {"Ba": "6 S at 3.16 Å [BaS₆ octahedron, angles 86 to 94°]", "U": "6 S at 2.55 Å [US₆ octahedron, angles 82 to 98°]", "Np": "6 S at 2.67 Å [NpS₆ octahedron, angles 78 to 98°]", "S": "1 U at 2.55 Å, 1 Np at 2.67 Å and 1 Ba at 3.16 Å"}, "lowest_mixture_of_other_formulas": [{"formula": "BaU2S5", "space_group": "P2_1/c", "share_of_atoms": 0.444, "formation_energy_eV_per_atom": -2.038, "structure_is_from": "the Materials Project"}, {"formula": "NpS3", "space_group": "P2_1/m", "share_of_atoms": 0.296, "formation_energy_eV_per_atom": -1.421, "structure_is_by_analogy": true}, {"formula": "BaNpS3", "space_group": "Pnma", "share_of_atoms": 0.185, "formation_energy_eV_per_atom": -2.157, "structure_is_by_analogy": true}, {"formula": "BaS3", "space_group": "P-42_1m", "share_of_atoms": 0.074, "formation_energy_eV_per_atom": -1.321, "structure_is_from": "the Materials Project"}], "energy_above_that_mixture_meV_per_atom": 120}, "notes_on_the_results": {"notes": ["Through its 6 S, Ba shares corners with 6 U and 6 Np. Through its 6 S, U shares edges with 3 Np, and corners with 6 Ba. Through its 6 S, Np shares edges with 3 U, and corners with 6 Ba.", "Against the structure on which the magnetic orders were first compared, the lowest one's relaxation strains the crystal by up to 1.2%.", "The starting structure's symmetry leaves electrons in a partly filled degenerate level, so strains that split it were tried too, and led to this state.", "Spin–orbit coupling, which the search of orders leaves out, splits an f shell's levels by itself, so the real crystal may gain nothing by distorting.", "The band gap is direct, at Γ. r²SCAN puts the filled 5f levels of neptunium too high and the empty ones too low, so the real gap may be much wider than r²SCAN's."]}, "run_times": {"relaxation_and_ground_state": ["The learned potential PET-OMat, first guess at the structure, which DFT may not use (18 atoms): 9 s on 4 vCPUs (AMD EPYC).", "r²SCAN+rVV10 single point, 3 runs (18 atoms): from 35 s (75 k-points, light settings) to 1.9 min (32 k-points, spin-polarised) on 4 vCPUs (Intel Xeon), summing to 3.3 min.", "r²SCAN+rVV10 single point, 37 runs (spin-polarised): from 29 s (18 atoms, 75 k-points, light settings) to 33 min (36 atoms, 54 k-points, light settings) on 16 vCPUs, summing to 3.1 h.", "r²SCAN+rVV10 single point (36 atoms, 54 k-points, spin-polarised): 8.3 min on 32 vCPUs (Intel Xeon).", "r²SCAN+rVV10 relaxation, 6 runs (spin-polarised): from 3.1 min (18 atoms, 75 k-points, 6 steps) to 14 min (36 atoms, 48 k-points, 6 steps) on 16 vCPUs (Intel Xeon), summing to 52 min.", "r²SCAN+rVV10 relaxation, 2 runs (36 atoms, 24 k-points, spin-polarised): 25 min (7 steps) and 35 min (8 steps) on 32 vCPUs (Intel Xeon).", "r²SCAN+rVV10 relaxation, with its SCF unconverged (36 atoms, 24 k-points, spin-polarised): 5.9 min on 16 vCPUs (Intel Xeon).", "r²SCAN+rVV10 single point with band energies, 3 runs (18 atoms, spin-polarised): from 2.1 min (24 k-points, bands at 10 k-points) to 12 min (96 k-points, bands at 78 k-points) on 16 vCPUs (Intel Xeon), summing to 23 min.", "r²SCAN+rVV10+SOC single point with band energies, 2 runs (18 atoms, 24 k-points): 5.6 min (bands at 10 k-points) and 29 min (with a search for the band edges over many further k-points) on 16 vCPUs.", "Together these used 117 vCPU-hours."]}}